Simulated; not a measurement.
{"material": "amorphous Al₀.₉Zn₀.₁O₁.₂₄N₀.₁₄ on 4H-SiC", "family": "amorphous insulators on GaN and silicon carbide", "design": {"channel": "4H-SiC", "host": "Al", "guest": "Zn", "share": 0.1, "nitrogen": 0.1}, "what": "one cell of amorphous Al₀.₉Zn₀.₁O₁.₂₄N₀.₁₄", "formula": "Al47Zn5N7O65", "method": "Quenched from the melt with the learned potential PET-MAD, which also gave the vibrations, and relaxed with its cell in r²SCAN (our DFT code). The gap with vibrations is from one snapshot, so its difference from the gap at rest is noisy. A gap is at Γ. It passes over one filled level for every 20 anions, and up to as many empty ones that are spread over fewer than ten atoms. The optical permittivity is from r²SCAN in VASP.", "check_against_measurements": {"summary": "Barriers for holes were compared with 18 photoemission values from three groups, mostly of simple oxides on GaN. A change of insulator within one group's values was 0.63 eV off, against 1.03 eV for predicting no change, but among the metal oxides alone it was hardly better than predicting no change. Barriers for electrons failed the same check (1.6 eV off, no better than no change), and oxynitrides, the interface's own dipole and the other properties are unchecked.", "properties": {"barrier for holes": {"bar": "missed, with an error in a change of 0.63 eV, where 0.5 was allowed and predicting no change gives 1.03", "least_change_taken_as_resolved": "0.65 eV"}}, "failed": {"barrier for electrons": "an error in a change of 1.63 eV, against a bar of 0.50 and 1.60 for predicting no change"}}, "known_limit": "Against 12 measured cases on GaN and SiC, ten of this method's conduction edges were within about 0.8 eV, as often high as low. MgO's was about 3 eV too low, and that of an oxide of Al and Ti 1.5 eV too high. So a change in the barrier for electrons between insulators was no better than predicting none.", "caveats": ["By our own rule, a cell is partly crystallised if its cations' strongest Bragg peak is over half a perfect crystal's. Glassy ones have 0.15 to 0.4 of it, and some lie between.", "The hybrid's gaps of these glasses can miss those of real films by about 2 eV either way. Silica's is 9.9 eV against a measured 8.9 (Afanas'ev and Stesmans, 2000), and MgO's barriers on GaN are 2.3 eV for holes and 0.1 for electrons, against a measured 1.2 and 2.8 (Supardan and colleagues, 2019)."], "quench_ps": 14.4, "partly_crystallised": false, "gap_ev": {"r2scan": 3.911, "hse06": 4.902, "dielectric_dependent_pbe0": 6.588, "dielectric_dependent_pbe0_with_vibrations": 6.406}, "cations": {"Al": {"anions_around": 4.319, "median_bond_angstrom": 1.796}, "Zn": {"anions_around": 3.4, "median_bond_angstrom": 1.941}}, "largest_force_left_ev_angstrom": 0.043, "structure_from_learned_potential": {"lattice_angstrom": [[11.483, 0.0, 0.0], [0.0, 11.483, 0.0], [0.0, 0.0, 11.483]], "sites_fractional": [["Al", 0.4795, 0.3931, 0.1157], ["O", 0.0337, 0.2896, 0.8644], ["O", 0.0796, 0.892, 0.3987], ["O", 0.7081, 0.4733, 0.0359], ["Al", 0.8107, 0.7918, 0.701], ["Al", 0.5284, 0.715, 0.7041], ["O", 0.1136, 0.9161, 0.6887], ["Al", 0.6464, 0.0673, 0.4476], ["Al", 0.7117, 0.9823, 0.8704], ["Al", 0.3142, 0.0492, 0.2404], ["Al", 0.6952, 0.7742, 0.0281], ["O", 0.9178, 0.4835, 0.8939], ["O", 0.9713, 0.269, 0.5369], ["O", 0.1905, 0.4405, 0.0278], ["Zn", 0.424, 0.2735, 0.3457], ["Al", 0.4412, 0.8171, 0.2343], ["Al", 0.9066, 0.1833, 0.853], ["O", 0.244, 0.5556, 0.5298], ["Al", 0.3733, 0.7709, 0.9341], ["Al", 0.2467, 0.4591, 0.414], ["N", 0.7407, 0.1714, 0.531], ["Al", 0.3911, 0.1452, 0.8671], ["O", 0.1057, 0.7871, 0.1671], ["O", 0.2352, 0.138, 0.8655], ["O", 0.3815, 0.0872, 0.7167], ["O", 0.7504, 0.9678, 0.372], ["O", 0.7935, 0.0912, 0.9389], ["Zn", 0.9613, 0.942, 0.9067], ["O", 0.4981, 0.6255, 0.5621], ["O", 0.4869, 0.0625, 0.9406], ["Zn", 0.928, 0.3031, 0.3632], ["O", 0.4447, 0.4974, 0.0064], ["O", 0.4085, 0.2986, 0.8556], ["Al", 0.0627, 0.4389, 0.8373], ["O", 0.3988, 0.4221, 0.4196], ["O", 0.2747, 0.9024, 0.5456], ["O", 0.7938, 0.8407, 0.1263], ["N", 0.7782, 0.3671, 0.3216], ["O", 0.5966, 0.6707, 0.0827], ["Al", 0.2328, 0.1297, 0.7008], ["Al", 0.8944, 0.1412, 0.5661], ["O", 0.4077, 0.8401, 0.0698], ["O", 0.8871, 0.7767, 0.3338], ["Al", 0.1731, 0.193, 0.4276], ["Al", 0.3107, 0.3724, 0.7581], ["Al", 0.7299, 0.4952, 0.4129], ["Zn", 0.9322, 0.7525, 0.1743], ["Al", 0.422, 0.9038, 0.5101], ["Al", 0.5071, 0.9603, 0.0524], ["Al", 0.7111, 0.3751, 0.159], ["O", 0.167, 0.0227, 0.1987], ["O", 0.6723, 0.7448, 0.6873], ["O", 0.8272, 0.8965, 0.8163], ["O", 0.3178, 0.8709, 0.8377], ["O", 0.0104, 0.0928, 0.9324], ["Al", 0.1884, 0.5656, 0.6691], ["O", 0.6237, 0.4697, 0.8337], ["O", 0.4538, 0.6662, 0.2773], ["Al", 0.2937, 0.5265, 0.9593], ["Al", 0.0588, 0.1309, 0.192], ["O", 0.2073, 0.2802, 0.6918], ["O", 0.5872, 0.2793, 0.1093], ["O", 0.1827, 0.334, 0.4791], ["O", 0.574, 0.8894, 0.1961], ["Al", 0.5353, 0.3652, 0.7788], ["Al", 0.5664, 0.1559, 0.1957], ["O", 0.4549, 0.8527, 0.6598], ["Al", 0.5866, 0.6103, 0.2206], ["Al", 0.0672, 0.7838, 0.7619], ["N", 0.2294, 0.4939, 0.8136], ["O", 0.4419, 0.0697, 0.1613], ["O", 0.4308, 0.4226, 0.6748], ["O", 0.1927, 0.7146, 0.7036], ["Al", 0.512, 0.0124, 0.6855], ["O", 0.6234, 0.4159, 0.4953], ["Al", 0.5989, 0.571, 0.9497], ["O", 0.8751, 0.1247, 0.7155], ["Al", 0.7176, 0.9361, 0.2225], ["Al", 0.0899, 0.3419, 0.6003], ["N", 0.575, 0.1849, 0.3516], ["Al", 0.7191, 0.1871, 0.7058], ["Al", 0.8896, 0.636, 0.902], ["O", 0.3607, 0.3239, 0.1789], ["O", 0.5241, 0.0194, 0.5314], ["Al", 0.1159, 0.9586, 0.5369], ["O", 0.3001, 0.1497, 0.3541], ["Al", 0.6775, 0.2826, 0.4289], ["Al", 0.8013, 0.7032, 0.4368], ["O", 0.0553, 0.1982, 0.329], ["Al", 0.8128, 0.1388, 0.0829], ["N", 0.0518, 0.4727, 0.6759], ["Al", 0.2116, 0.3665, 0.1564], ["O", 0.743, 0.6733, 0.9241], ["O", 0.691, 0.0746, 0.1546], ["O", 0.9746, 0.6687, 0.0283], ["O", 0.6489, 0.0379, 0.7437], ["Al", 0.1212, 0.1951, 0.95], ["O", 0.6278, 0.8967, 0.9653], ["O", 0.96, 0.0152, 0.5152], ["Al", 0.9013, 0.9034, 0.4272], ["O", 0.9228, 0.0779, 0.1645], ["O", 0.7896, 0.2855, 0.8234], ["O", 0.2572, 0.6759, 0.9868], ["O", 0.8396, 0.8119, 0.5437], ["Al", 0.1596, 0.8824, 0.2689], ["O", 0.0816, 0.8284, 0.9084], ["O", 0.8399, 0.5659, 0.4963], ["O", 0.3157, 0.8969, 0.2857], ["Al", 0.7918, 0.3927, 0.9338], ["O", 0.1804, 0.4472, 0.2792], ["O", 0.494, 0.8297, 0.4056], ["Al", 0.5264, 0.6844, 0.4211], ["O", 0.1703, 0.1045, 0.5583], ["Zn", 0.9254, 0.5691, 0.6382], ["O", 0.5853, 0.2449, 0.7043], ["N", 0.9327, 0.6969, 0.7526], ["Al", 0.4804, 0.469, 0.5399], ["O", 0.5787, 0.4602, 0.2177], ["Al", 0.2739, 0.8499, 0.6964], ["Al", 0.1168, 0.7334, 0.024], ["O", 0.1351, 0.2316, 0.1005], ["O", 0.4846, 0.6835, 0.8538], ["N", 0.6703, 0.6384, 0.3615], ["O", 0.8202, 0.2925, 0.0677]]}, "structure_after_r2scan": {"lattice_angstrom": [[11.059, -0.001, -0.251], [-0.001, 12.019, 0.019], [-0.251, 0.019, 11.143]], "sites_fractional": [["Al", 0.476, 0.3936, 0.1098], ["O", 0.0472, 0.2869, 0.8643], ["O", 0.0649, 0.9046, 0.3975], ["O", 0.7229, 0.4801, 0.0507], ["Al", 0.8081, 0.7902, 0.7092], ["Al", 0.5235, 0.7109, 0.6987], ["O", 0.1079, 0.9053, 0.6889], ["Al", 0.637, 0.0753, 0.4383], ["Al", 0.6919, 0.9828, 0.8739], ["Al", 0.3146, 0.0583, 0.2444], ["Al", 0.6966, 0.7738, 0.0231], ["O", 0.9234, 0.484, 0.9017], ["O", 0.9684, 0.2647, 0.543], ["O", 0.176, 0.4454, 0.0108], ["Zn", 0.4197, 0.2828, 0.3402], ["Al", 0.4468, 0.8158, 0.2342], ["Al", 0.9126, 0.1898, 0.854], ["O", 0.227, 0.5546, 0.5199], ["Al", 0.3788, 0.7666, 0.9341], ["Al", 0.2326, 0.4553, 0.4098], ["N", 0.7253, 0.1743, 0.5384], ["Al", 0.444, 0.1569, 0.8484], ["O", 0.1179, 0.7911, 0.1796], ["O", 0.2626, 0.1394, 0.8674], ["O", 0.3947, 0.0844, 0.7064], ["O", 0.7487, 0.9805, 0.3696], ["O", 0.784, 0.0957, 0.928], ["Zn", 0.9631, 0.9492, 0.9018], ["O", 0.4869, 0.616, 0.5629], ["O", 0.5221, 0.0634, 0.9391], ["Zn", 0.9382, 0.3081, 0.3636], ["O", 0.4495, 0.5031, 0.0067], ["O", 0.418, 0.3066, 0.8725], ["Al", 0.0751, 0.4352, 0.8554], ["O", 0.3918, 0.4229, 0.4186], ["O", 0.2643, 0.9062, 0.5388], ["O", 0.7981, 0.8513, 0.1169], ["N", 0.7822, 0.3697, 0.3278], ["O", 0.5994, 0.673, 0.0855], ["Al", 0.2462, 0.1362, 0.705], ["Al", 0.8889, 0.1425, 0.5683], ["O", 0.3978, 0.8429, 0.0734], ["O", 0.8714, 0.7841, 0.3345], ["Al", 0.1722, 0.1952, 0.4344], ["Al", 0.322, 0.3749, 0.7619], ["Al", 0.7362, 0.4957, 0.4168], ["Zn", 0.9348, 0.7561, 0.1812], ["Al", 0.4011, 0.9042, 0.4674], ["Al", 0.5025, 0.9594, 0.0509], ["Al", 0.7155, 0.3763, 0.1637], ["O", 0.1644, 0.0247, 0.1982], ["O", 0.6722, 0.7267, 0.6796], ["O", 0.8155, 0.8924, 0.8274], ["O", 0.3276, 0.8651, 0.8337], ["O", 0.0195, 0.0938, 0.9311], ["Al", 0.1857, 0.566, 0.6668], ["O", 0.6451, 0.4609, 0.8475], ["O", 0.4424, 0.666, 0.2675], ["Al", 0.2951, 0.5329, 0.9569], ["Al", 0.0544, 0.1317, 0.1867], ["O", 0.2193, 0.2811, 0.6931], ["O", 0.5843, 0.2853, 0.1003], ["O", 0.1746, 0.334, 0.4787], ["O", 0.5736, 0.8981, 0.1967], ["Al", 0.5514, 0.3569, 0.7944], ["Al", 0.5584, 0.1623, 0.1803], ["O", 0.4506, 0.8427, 0.6454], ["Al", 0.5783, 0.6029, 0.219], ["Al", 0.0715, 0.7813, 0.7677], ["N", 0.2483, 0.4977, 0.8057], ["O", 0.4313, 0.074, 0.149], ["O", 0.4508, 0.4067, 0.6764], ["O", 0.1949, 0.7114, 0.7006], ["Al", 0.504, 0.9879, 0.6629], ["O", 0.6302, 0.4152, 0.5016], ["Al", 0.6089, 0.572, 0.9551], ["O", 0.8749, 0.1209, 0.7204], ["Al", 0.724, 0.9457, 0.2143], ["Al", 0.0875, 0.3426, 0.6091], ["N", 0.572, 0.1943, 0.3409], ["Al", 0.7145, 0.1681, 0.7133], ["Al", 0.8955, 0.6303, 0.9104], ["O", 0.3517, 0.3334, 0.1714], ["O", 0.5092, 0.0114, 0.5047], ["Al", 0.1067, 0.9659, 0.5427], ["O", 0.3003, 0.1571, 0.3566], ["Al", 0.6776, 0.2864, 0.4294], ["Al", 0.7982, 0.7044, 0.442], ["O", 0.0509, 0.1942, 0.3279], ["Al", 0.8019, 0.1442, 0.0752], ["N", 0.0507, 0.4684, 0.685], ["Al", 0.1961, 0.3679, 0.1456], ["O", 0.7437, 0.6681, 0.9265], ["O", 0.6811, 0.0772, 0.1457], ["O", 0.9824, 0.6685, 0.041], ["O", 0.6448, 0.0209, 0.7254], ["Al", 0.1397, 0.1876, 0.9453], ["O", 0.6116, 0.8821, 0.9575], ["O", 0.9492, 0.0183, 0.5217], ["Al", 0.8905, 0.907, 0.432], ["O", 0.9143, 0.0773, 0.1592], ["O", 0.7968, 0.2903, 0.8203], ["O", 0.2601, 0.6742, 0.9882], ["O", 0.8371, 0.814, 0.5491], ["Al", 0.1571, 0.8951, 0.2765], ["O", 0.0839, 0.8323, 0.9169], ["O", 0.8507, 0.5727, 0.4954], ["O", 0.3257, 0.914, 0.3065], ["Al", 0.7904, 0.3979, 0.9312], ["O", 0.157, 0.4396, 0.2711], ["O", 0.4987, 0.8148, 0.4035], ["Al", 0.5178, 0.6752, 0.4208], ["O", 0.1687, 0.1054, 0.5648], ["Zn", 0.9251, 0.5698, 0.6519], ["O", 0.5777, 0.2193, 0.7635], ["N", 0.9344, 0.6956, 0.7626], ["Al", 0.4842, 0.4668, 0.5406], ["O", 0.5744, 0.4583, 0.2196], ["Al", 0.2759, 0.844, 0.6875], ["Al", 0.1232, 0.7394, 0.0335], ["O", 0.1361, 0.231, 0.099], ["O", 0.4865, 0.677, 0.8521], ["N", 0.6647, 0.6298, 0.3652], ["O", 0.818, 0.2911, 0.0685]]}, "run_times": ["r²SCAN and HSE06 on the channel's crystal in our DFT code (8 atoms): 8 s on 16 vCPUs (Intel Xeon).", "melt, quench and vibrations of the glass with PET-MAD, 6 runs (124 atoms): 5,205 to 5,623 s each on 4 vCPUs (AMD EPYC).", "r²SCAN relaxation of the glass in our DFT code, 6 runs (124 atoms): 163 to 398 s each on 16 vCPUs (Intel Xeon).", "levels of the glass in our DFT code, once with HSE06 and twice with dielectric-dependent PBE0, 6 runs (124 atoms): 211 to 761 s each on 16 vCPUs (Intel Xeon).", "melt and quench of the insulator on the channel with PET-MAD, 10 runs (296 atoms): 1,237 to 4,308 s each on 16 vCPUs (AMD EPYC).", "r²SCAN relaxation of the stack in our DFT code, 10 runs (392 atoms): 179 to 520 s each on 16 vCPUs (Intel Xeon)."]}